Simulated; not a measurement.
{"formula": "TaCoZn2", "space_group": "P4mm", "property": "Bader charges", "method": {"name": "r²SCAN, with Bader's analysis of the density", "program": "our DFT code", "known_error": "In our tests on over 100 crystals, our DFT code's and VASP's mean charges of an element differed by 0.01 e in the median, and by about 0.3 e at most, in perchlorates, where our DFT code's match a calculation with all the electrons."}, "notes": ["Sites are numbered by element in the order of the structure's list, and are given only where an element's atoms differ by 0.05 e or more.", "A Bader charge is not an oxidation state: in a salt it's usually smaller, and in an alloy it also counts how the atoms share the space.", "Our own script averages the atoms' charges, and gives any maximum of the density on a bond between two like atoms of a non-metal or metalloid to those atoms.", "Electrons between the atoms, as in an electride, count as an atom's unless the density has a maximum there.", "The values leave out spin–orbit coupling.", "The remaining notes are on the crystal's structure and ground state.", "r²SCAN puts the magnetic metals Cr, Fe and Co too low in energy beside many of their compounds, so one that has been made can seem unstable, most of all where that element is among its competing phases.", "r²SCAN can give a metal moments that are too large, or that the real one lacks, and can choose the wrong order."], "values": {"mean_charges_e": {"Ta": 0.73, "Co": -0.48, "Zn": -0.12}, "charges_of_unlike_sites_e": {"Zn1": 0.03, "Zn2": -0.28}, "mean_basin_volumes_Å3": {"Ta": 15.5, "Co": 13.1, "Zn": 13.8}}, "structure": {"cell": {"a": 2.861, "c": 6.867}, "sites": [["Ta", "1a", 0, 0, 0], ["Co", "1b", 0.5, 0.5, 0.2449], ["Zn", "1a", 0, 0, 0.4591], ["Zn", "1b", 0.5, 0.5, 0.7076]], "relaxed_in": "r²SCAN", "starting_structure": "a calculated one from the Alexandria database"}, "ground_state": {"method": "r²SCAN", "program": "our DFT code", "energy_above_hull_meV_per_atom": 110, "magnetic_order": "antiferromagnetic"}, "run_times": {"this_property": ["Our DFT code, r²SCAN single point with Bader charges (8 atoms, 1,944 k-points, spin-polarised): 49 s on 16 vCPUs (AMD EPYC)."]}}